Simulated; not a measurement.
{"formula": "RhPS4", "space_group": "P-1", "property": "Seebeck coefficient against doping and temperature", "of": {"carriers": "holes"}, "method": {"name": "Boltzmann equation at a constant relaxation time, on HSE06's bands with spin–orbit coupling, as our own script fitted them to its levels and r²SCAN's", "program": "The DFT code and BoltzTraP2 26.3.1", "known_error": "In our only tests with gaps over 1 eV in r²SCAN, on three oxides and TiCoSb, whose gaps reach 2.2 eV, it fell short of all 14 measured coefficients, typically by a third."}, "notes": ["BoltzTraP2 interpolated the bands from 611 k-points that symmetry leaves distinct, and misses further points near the edges by about 1 meV.", "Each mass is that of one parabolic band with as many holes and the same conductivity or Seebeck coefficient.", "The values without an axis are for grains of all orientations side by side. In so low a symmetry the axes are the conductivity's principal ones, which are found anew at each doping and temperature.", "While one sign of carrier conducts, the coefficient depends on how the relaxation time changes with energy, and not on its length. The second set of values has scattering in proportion to the density of states, which in doped crystals missed measurements by more, nearly always falling short, and sometimes had the wrong sign.", "Doping only moves the Fermi level in the static crystal's bands, which is crude at 10²¹ per cm³. Phonon drag and polarons are left out, and whether the crystal can be so doped or so heated isn't calculated.", "The remaining notes are on the crystal's structure and ground state.", "The gap in r²SCAN+rVV10 is typically 20 to 30% too narrow, by our tests."], "caution": "Some of these results are doubtful; see the notes after them.", "values": {"net_doping_per_cm3": [1e+18, 1e+19, 1e+20, 1e+21], "seebeck_coefficient_microvolt_per_K": {"300 K": [647, 450, 258, 100], "600 K": [738, 539, 342, 155], "900 K": [776, 577, 379, 184]}, "seebeck_coefficient_with_scattering_by_density_of_states_microvolt_per_K": {"300 K": [568, 371, 185, 63], "600 K": [682, 484, 290, 122], "900 K": [739, 541, 344, 159]}, "seebeck_coefficient_by_axis_microvolt_per_K": {"best conducting": {"300 K": [655, 458, 267, 107], "600 K": [745, 547, 350, 160], "900 K": [779, 581, 382, 185]}, "second": {"300 K": [623, 425, 232, 69], "600 K": [702, 504, 306, 119], "900 K": [750, 552, 354, 164]}, "third": {"300 K": [618, 420, 229, 80], "600 K": [719, 521, 325, 149], "900 K": [783, 585, 388, 205]}}, "conductivity_over_relaxation_time_1e18_per_ohm_m_s": {"300 K": [0.02, 0.2, 2.0, 16], "600 K": [0.016, 0.16, 1.6, 14], "900 K": [0.014, 0.14, 1.3, 12]}, "conductivity_over_relaxation_time_by_axis_1e18_per_ohm_m_s": {"best conducting": {"300 K": [0.046, 0.46, 4.5, 40], "600 K": [0.039, 0.39, 3.9, 36], "900 K": [0.034, 0.34, 3.4, 31]}, "second": {"300 K": [0.011, 0.11, 1.0, 6.8], "600 K": [0.0068, 0.068, 0.66, 5.0], "900 K": [0.005, 0.049, 0.48, 4.0]}, "third": {"300 K": [0.0037, 0.036, 0.34, 2.1], "600 K": [0.0023, 0.023, 0.23, 1.8], "900 K": [0.0019, 0.019, 0.19, 1.7]}}, "fermi_level_below_the_valence_band_top_eV": {"300 K": [-0.13, -0.07, 0.0, 0.09], "600 K": [-0.32, -0.2, -0.08, 0.06], "900 K": [-0.53, -0.35, -0.17, 0.03]}, "conductivity_mass_in_electron_masses": {"300 K": [1.4, 1.4, 1.4, 1.7], "600 K": [1.8, 1.8, 1.8, 2.0], "900 K": [2.1, 2.1, 2.1, 2.3]}, "seebeck_mass_in_electron_masses": {"300 K": [3.3, 3.3, 3.4, 3.6], "600 K": [3.3, 3.3, 3.3, 3.2], "900 K": [3.0, 3.0, 2.9, 2.8]}, "highest_power_factor_over_relaxation_time_1e10_W_per_m_K2_s": {"300 K": 18, "600 K": 34, "900 K": 42}, "doping_at_that_power_factor_per_cm3": {"300 K": 5e+20, "600 K": 8e+20, "900 K": 1e+21}, "seebeck_coefficient_at_that_power_factor_microvolt_per_K": {"300 K": 143, "600 K": 173, "900 K": 184}, "gap_of_these_bands_eV": 2.11}, "structure": {"cell": {"a": 5.853, "b": 6.547, "c": 6.853, "alpha": 94.74, "beta": 100.21, "gamma": 89.03}, "sites": [["Rh", "2i", 0.2281, 0.3879, 0.3859], ["P", "2i", 0.2944, 0.7308, 0.7339], ["S", "2i", 0.0581, 0.7283, 0.912], ["S", "2i", 0.0698, 0.7214, 0.457], ["S", "2i", 0.4329, 0.0853, 0.2534], ["S", "2i", 0.4613, 0.4455, 0.711]], "relaxed_in": "r²SCAN+rVV10", "starting_structure": "a calculated one from the Open Quantum Materials Database"}, "ground_state": {"method": "r²SCAN+rVV10", "program": "dft", "energy_above_hull_meV_per_atom": 81, "magnetic_order": "none"}, "notes_on_the_results": {"notes": ["The bands are r²SCAN's, corrected by a fit to HSE06's own levels at 52 k-points. Near the edges the fit misses a point that is left out of it by about 7 meV, on average.", "The bands have a gap of 2.11 eV, against a gap of 1.36 eV in r²SCAN with spin–orbit coupling.", "Within 0.3 eV of their top, the valence bands have maxima at a point near k = (0.43, 0.12, −0.3) (2 valleys). Here k is in the reciprocal axes of the conventional cell. Valleys with a barrier of under 15 meV between them count as one.", "The highest power factor is sought among the dopings of 10¹⁷ to 10²¹ per cm³ that give the coefficient the carriers' own sign, and leave the Fermi level within 0.5 eV of the gap. At 900 K it is still rising at one of those limits.", "The remaining notes are on the crystal's structure and ground state.", "The crystal lies 81 meV per atom above another structure of this formula, one from our own calculations in space group C2/m."]}, "run_times": {"this_property": ["r²SCAN single point (12 atoms, 36 k-points): 8 s on 4 vCPUs (AMD EPYC).", "r²SCAN single point (12 atoms, 160 k-points): 8 s on 16 vCPUs (AMD EPYC).", "r²SCAN single point with band energies, 3 runs (12 atoms, 36 k-points): from 7 s (bands at 60 k-points) to 10 s (bands at 155 k-points) on 16 vCPUs (AMD EPYC), summing to 25 s.", "r²SCAN+SOC single point with band energies, 8 runs (12 atoms, 36 k-points): from 9 s (bands at 12 k-points) to 44 s (bands at 152 k-points) on 16 vCPUs (Intel Xeon), summing to 4.0 min.", "Gaussian-process model of a hybrid's correction to the bands, 3 runs: 4 to 6 s each on 4 vCPUs (Intel Xeon), summing to 15 s.", "HSE06+SOC single point with band energies, 2 runs (12 atoms, 16 k-points, light settings): 2.5 min (bands at 22 k-points) and 2.7 min (bands at 18 k-points) on 16 vCPUs (Intel Xeon).", "BoltzTraP2, band interpolation and Boltzmann transport (12 atoms, 10 bands, 611 irreducible k-points): 9 s on 4 vCPUs (Intel Xeon).", "BoltzTraP2, band interpolation and search for valleys (12 atoms, 10 bands, 611 irreducible k-points): 8 s on 4 vCPUs (Intel Xeon).", "Together these used 2.6 vCPU-hours."]}}